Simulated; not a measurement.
{"formula": "Ag2AlBS4", "space_group": "I-4", "property": "Bader charges", "method": {"name": "r²SCAN, with Bader's analysis of the density", "program": "our DFT code", "known_error": "In our tests on over 100 crystals, our DFT code's and VASP's mean charges of an element differed by 0.01 e in the median, and by about 0.3 e at most, in perchlorates, where our DFT code's match a calculation with all the electrons."}, "notes": ["A Bader charge is not an oxidation state: in a salt it's usually smaller, and in an alloy it also counts how the atoms share the space.", "Our own script averages the atoms' charges, and gives any maximum of the density on a bond between two like atoms of a non-metal or metalloid to those atoms.", "The remaining notes are on the crystal's structure and ground state.", "r²SCAN puts Cu's and Ag's filled d levels too high, so such a compound's gap is typically 0.6 to 1.1 eV too narrow, and can close."], "values": {"mean_charges_e": {"Ag": 0.44, "Al": 2.34, "B": 1.64, "S": -1.22}, "mean_basin_volumes_Å3": {"Ag": 20.4, "Al": 5.3, "B": 3.8, "S": 24.8}}, "structure": {"cell": {"a": 5.59, "c": 9.546}, "sites": [["Ag", "2a", 0, 0, 0], ["Ag", "2c", 0, 0.5, 0.25], ["Al", "2b", 0, 0, 0.5], ["B", "2d", 0, 0.5, 0.75], ["S", "8g", 0.1821, 0.2784, 0.6353]], "relaxed_in": "r²SCAN", "starting_structure": "a calculated one from the Alexandria database"}, "ground_state": {"method": "r²SCAN", "program": "our DFT code", "energy_above_hull_meV_per_atom": 28, "magnetic_order": "none"}, "run_times": {"this_property": ["Our DFT code, r²SCAN single point with Bader charges (8 atoms, 245 k-points): 15 s on 4 vCPUs (AMD EPYC)."]}}